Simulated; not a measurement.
{"formula": "Ni2GaGeO6", "space_group": "R3", "property": "band gap", "method": {"name": "HSE06, without phonons or spin–orbit coupling", "program": "dft", "known_error": "In our tests on 44 magnetic insulators of 3d metals, HSE06 missed the measured gap, mostly an edge of absorption, by 0.7 eV on average, and was usually too wide."}, "notes": ["The least direct gap is taken within one spin.", "HSE06 can hold up moments and open a false gap in a compound that is really a metal, as many with one d electron or a mixed valence are.", "Coordinates of k are in the reciprocal axes of the conventional cell.", "The remaining notes are on the crystal's structure and ground state.", "r²SCAN+U can choose the wrong magnetic order, or give one to a crystal that really has none."], "caution": "The crystal's structure or ground state is in some doubt; see the notes after the results.", "structure": {"cell": {"a": 4.948, "c": 13.408}, "sites": [["Ni", "3a", 0, 0, 0], ["Ni", "3a", 0, 0, 0.4912], ["Ga", "3a", 0, 0, 0.2045], ["Ge", "3a", 0, 0, 0.6947], ["O", "9b", 0.0415, 0.3499, 0.7604], ["O", "9b", 0.0331, 0.669, 0.2658]], "relaxed_in": "r²SCAN+U (U = 2.4 eV on Ni)", "starting_structure": "a calculated one from the Alexandria database"}, "values": {"band_gap_eV": 1.46, "gap_type": "indirect", "valence_top_at": "Γ", "conduction_bottom_at": "zone-boundary point k = (0.5, 0, 0.5)", "least_direct_gap_eV": 1.8, "least_direct_gap_at": "zone-boundary point k = (0, 0.5, 1)", "sizes_of_the_largest_moments_within_atomic_spheres_μB": {"Ni": 1.68, "O": 0.12}}, "ground_state": {"method": "r²SCAN+U", "program": "dft", "energy_above_hull_meV_per_atom": 77, "band_gap_eV": 0.0, "magnetic_order": "ferromagnetic"}, "notes_on_the_results": {"notes": ["Both edges belong to the majority spin.", "The structure was relaxed as a metal's, since r²SCAN+U leaves it no gap.", "The remaining notes are on the crystal's structure and ground state.", "The gap depends on the magnetic order: on the k-points of the final runs in r²SCAN+U, an order with opposed spins at +5.5 meV per Ni has a gap of about 0.8 eV, where the given order has none.", "A distortion to a lower symmetry strains the crystal by up to 2.4% and shifts atoms by up to 0.06 Å, which is averaged out in the structure that is given.", "The crystal comes out as a metal with its U, which suits insulators: a U favours moments, and an order of charges or orbitals that would open a gap can be missed."]}, "run_times": {"this_property": ["HSE06 single point with band energies, 2 runs (10 atoms, 180 k-points, spin-polarised): 66 s (bands at 7 k-points) and 75 s (bands at 9 k-points) on 16 vCPUs (AMD EPYC)."]}}